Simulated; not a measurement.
{"formula": "BaTm2S4", "space_group": "Pnma", "property": "electronic permittivity and Born charges", "method": {"name": "HSE06 perturbation theory, with the ions held, on the structure from r²SCAN+rVV10", "program": "our DFT code", "known_error": "In our tests of HSE06 on 19 crystals without moments, the electronic permittivity was typically 2% from the measured one, and at worst 35% too low, but no tested crystal had 4f in the core."}, "notes": ["The indices and the reflectance, at normal incidence, hold well below the gap and above the vibrations, and the polarisability is by Clausius and Mossotti's relation. A single permittivity is a mean over directions, and the single index and the reflectance follow from the mean electronic permittivity. The principal indices are listed lowest first, and the birefringence is their spread.", "Tensors have x along a and y in the plane of a and b, and a Born tensor is that of the atom at its site's listed position, with a row for each direction of the field. An element's sites are numbered in the structure's order.", "The structure's stability wasn't tested in HSE06.", "The remaining notes are on the crystal's structure and ground state.", "Tm is calculated as trivalent, with its 4f electrons held in the core, so their moment and levels are left out. Its PAW file is pslibrary's, regenerated with an added f projector that was set by agreement with VASP.", "Tm's empty 4f level may really lie below the conduction band, and narrow the gap.", "The gap in r²SCAN+rVV10 is usually too narrow, unless a real 4f level lies inside it."], "caution": "Some of these results are doubtful; see the notes after them.", "structure": {"cell": {"a": 12.129, "b": 3.967, "c": 14.312}, "sites": [["Ba", "4c", 0.2415, 0.25, 0.1628], ["Tm", "4c", 0.0655, 0.25, 0.3916], ["Tm", "4c", 0.079, 0.25, 0.899], ["S", "4c", 0.0819, 0.25, 0.5764], ["S", "4c", 0.2933, 0.25, 0.8405], ["S", "4c", 0.3771, 0.25, 0.5232], ["S", "4c", 0.4768, 0.25, 0.283]], "relaxed_in": "r²SCAN+rVV10", "starting_structure": "a calculated one from the Materials Project"}, "values": {"electronic_permittivity": 5.31, "refractive_index": 2.31, "principal_refractive_indices": [2.276, 2.311, 2.329], "birefringence": 0.052, "reflectance_below_the_gap": 0.156, "electronic_polarisability_Å3_per_formula_unit": 24.2, "electronic_permittivity_tensor": [[5.18, 0, 0], [0, 5.42, 0], [0, 0, 5.34]], "born_charges_e": [{"site": "Ba", "mean": 2.71, "tensor": [[2.98, 0, 0.03], [0, 2.42, 0], [0.13, 0, 2.74]]}, {"site": "Tm1", "mean": 3.78, "tensor": [[3.25, 0, -0.21], [0, 4.09, 0], [-0.12, 0, 4.02]]}, {"site": "Tm2", "mean": 3.68, "tensor": [[3.38, 0, -0.37], [0, 4.18, 0], [-0.27, 0, 3.49]]}, {"site": "S1", "mean": -2.51, "tensor": [[-2.34, 0, -0.13], [0, -2.73, 0], [0.01, 0, -2.46]]}, {"site": "S2", "mean": -2.58, "tensor": [[-3.0, 0, -0.13], [0, -2.75, 0], [-0.09, 0, -2.0]]}, {"site": "S3", "mean": -2.52, "tensor": [[-2.2, 0, 0.09], [0, -2.75, 0], [0.06, 0, -2.6]]}, {"site": "S4", "mean": -2.57, "tensor": [[-2.07, 0, 0.41], [0, -2.46, 0], [0.49, 0, -3.18]]}]}, "ground_state": {"method": "r²SCAN+rVV10", "program": "our DFT code", "energy_above_hull_meV_per_atom": 0, "magnetic_order_without_4f_moments": "none"}, "notes_on_the_results": {"notes": ["The field's k-mesh was a little too coarse. So HSE06's response is corrected by two thirds of the change that r²SCAN shows from that mesh to a converged one, since HSE06's electronic permittivity changed by about that share in our tests. Uncorrected, the mean electronic permittivity is 5.22."]}, "run_times": {"this_property": ["Our DFT code, HSE06 single point (28 atoms, 8 k-points): 3.3 min on 16 vCPUs (AMD EPYC).", "Our DFT code, HSE06 DFPT permittivity and Born charges with their ground state (28 atoms, 8 k-points): 21 min on 32 vCPUs (AMD EPYC).", "Our DFT code, r²SCAN DFPT permittivity and Born charges with their ground state, 2 runs (28 atoms): 1.9 min (8 k-points) and 10 min (24 k-points, 160-point k-mesh for the field's response in a reduced basis) on 16 vCPUs.", "Together these used 15 vCPU-hours."]}}